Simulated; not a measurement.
{"formula": "NaLiHSiB3O8", "space_group": "P2_1/c", "property": "spin–orbit splittings at the band edges", "method": {"name": "r²SCAN with spin–orbit coupling", "program": "dft", "known_error": "In our tests on 11 semiconductors with no atom heavier than tellurium, r²SCAN's split-off energies were typically 5% under the measured ones (in Carrier and Wei, arXiv:cond-mat/0403409), while its gaps are usually too narrow, and its spin splittings have had only one test against measurement (Sakano et al., arXiv:1205.3005)."}, "notes": ["The bands, and so the gap, were made self-consistent with spin–orbit coupling, with no atom moved.", "The crystal has an inversion, which with time reversal keeps every level twofold, so no band's spins are split.", "The remaining notes are on the crystal's structure and ground state.", "The gap in r²SCAN is typically 20 to 30% too narrow, by our tests."], "values": {"r²SCAN_gap_without_the_coupling_eV": 6.02, "r²SCAN_gap_with_the_coupling_eV": 6.02, "valence_top_at": "Γ", "conduction_bottom_at": "Γ", "valence_spin_splitting_meV": 0, "valence_spin_splitting_coefficient_α_eV_Å": 0, "conduction_spin_splitting_meV": 0, "conduction_spin_splitting_coefficient_α_eV_Å": 0}, "structure": {"cell": {"a": 6.743, "b": 13.808, "c": 7.671, "beta": 124.17}, "sites": [["Na", "4e", 0.028, 0.0081, 0.2451], ["Li", "4e", 0.4587, 0.1994, 0.1296], ["H", "4e", 0.3108, 0.6146, 0.0522], ["Si", "4e", 0.0429, 0.7477, 0.706], ["B", "4e", 0.233, 0.1514, 0.6864], ["B", "4e", 0.3181, 0.6502, 0.5813], ["B", "4e", 0.464, 0.0055, 0.7155], ["O", "4e", 0.029, 0.1536, 0.7101], ["O", "4e", 0.1239, 0.6581, 0.3581], ["O", "4e", 0.1868, 0.222, 0.5235], ["O", "4e", 0.248, 0.0513, 0.6206], ["O", "4e", 0.2743, 0.7159, 0.7069], ["O", "4e", 0.3184, 0.5467, 0.644], ["O", "4e", 0.4537, 0.1734, 0.8844], ["O", "4e", 0.4679, 0.591, 0.1645]], "relaxed_in": "r²SCAN", "starting_structure": "a measured one from the Crystallography Open Database"}, "ground_state": {"method": "r²SCAN", "program": "dft", "energy_above_hull_meV_per_atom": 0, "magnetic_order": "none"}, "notes_on_the_results": {"notes": ["Without the coupling, neither edge is a threefold level that lies clear of the other bands, so no split-off energy is given."]}, "run_times": {"this_property": ["r²SCAN+SOC single point with band energies (60 atoms, 18 k-points, with a search for the band edges over many further k-points): 41 s on 16 vCPUs (AMD EPYC)."]}}